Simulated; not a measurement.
{"formula": "NaSbO3", "space_group": "R-3", "property": "Seebeck coefficient against doping and temperature", "of": {"carriers": "holes"}, "method": {"name": "Boltzmann equation at a constant relaxation time, on HSE06's bands with spin–orbit coupling, as our own script fitted them to its levels and r²SCAN's", "program": "The DFT code and BoltzTraP2 26.3.1", "known_error": "In our only tests with gaps over 1 eV in r²SCAN, on three oxides and TiCoSb, whose gaps reach 2.2 eV, it fell short of all 14 measured coefficients, typically by a third."}, "notes": ["BoltzTraP2 interpolated the bands from 117 k-points that symmetry leaves distinct, and misses further points near the edges by about 3 meV.", "Each mass is that of one parabolic band with as many holes and the same conductivity or Seebeck coefficient.", "The values without an axis are for grains of all orientations side by side.", "While one sign of carrier conducts, the coefficient depends on how the relaxation time changes with energy, and not on its length. The second set of values has scattering in proportion to the density of states, which in doped crystals missed measurements by more, nearly always falling short, and sometimes had the wrong sign.", "Doping only moves the Fermi level in the static crystal's bands, which is crude at 10²¹ per cm³. Phonon drag and polarons are left out, and whether the crystal can be so doped or so heated isn't calculated.", "The remaining notes are on the crystal's structure and ground state.", "The gap in r²SCAN is typically 20 to 30% too narrow, by our tests."], "caution": "Some of these results are doubtful; see the notes after them.", "values": {"net_doping_per_cm3": [1e+18, 1e+19, 1e+20, 1e+21], "seebeck_coefficient_microvolt_per_K": {"300 K": [834, 636, 438, 241], "600 K": [905, 707, 508, 311], "900 K": [944, 746, 548, 350]}, "seebeck_coefficient_with_scattering_by_density_of_states_microvolt_per_K": {"300 K": [777, 579, 381, 189], "600 K": [890, 692, 494, 300], "900 K": [953, 755, 557, 361]}, "seebeck_coefficient_by_axis_microvolt_per_K": {"a": {"300 K": [838, 640, 442, 246], "600 K": [913, 715, 516, 319], "900 K": [950, 752, 554, 356]}, "c": {"300 K": [824, 625, 427, 230], "600 K": [881, 683, 485, 286], "900 K": [924, 726, 528, 330]}}, "conductivity_over_relaxation_time_1e18_per_ohm_m_s": {"300 K": [0.0025, 0.025, 0.25, 2.3], "600 K": [0.0014, 0.014, 0.14, 1.3], "900 K": [0.0011, 0.011, 0.11, 1.0]}, "conductivity_over_relaxation_time_by_axis_1e18_per_ohm_m_s": {"a": {"300 K": [0.0027, 0.026, 0.26, 2.5], "600 K": [0.0015, 0.015, 0.15, 1.5], "900 K": [0.0012, 0.012, 0.12, 1.2]}, "c": {"300 K": [0.0021, 0.021, 0.21, 1.9], "600 K": [0.001, 0.01, 0.1, 0.98], "900 K": [0.00071, 0.0071, 0.07, 0.68]}}, "fermi_level_below_the_valence_band_top_eV": {"300 K": [-0.2, -0.14, -0.08, -0.02], "600 K": [-0.46, -0.34, -0.22, -0.1], "900 K": [-0.73, -0.55, -0.37, -0.19]}, "conductivity_mass_in_electron_masses": {"300 K": [11, 11, 11, 12], "600 K": [21, 21, 21, 21], "900 K": [27, 27, 27, 27]}, "seebeck_mass_in_electron_masses": {"300 K": [14, 14, 14, 14], "600 K": [12, 12, 12, 12], "900 K": [11, 11, 11, 11]}, "highest_power_factor_over_relaxation_time_1e10_W_per_m_K2_s": {"300 K": 13, "600 K": 13, "900 K": 13}, "doping_at_that_power_factor_per_cm3": {"300 K": 1e+21, "600 K": 1e+21, "900 K": 1e+21}, "seebeck_coefficient_at_that_power_factor_microvolt_per_K": {"300 K": 241, "600 K": 311, "900 K": 350}, "gap_of_these_bands_eV": 4.69}, "structure": {"cell": {"a": 5.313, "c": 15.901}, "sites": [["Na", "6c", 0, 0, 0.1396], ["Sb", "6c", 0, 0, 0.3393], ["O", "18f", 0.0102, 0.3881, 0.9295]], "relaxed_in": "r²SCAN", "starting_structure": "a measured one from the Crystallography Open Database"}, "ground_state": {"method": "r²SCAN", "program": "dft", "energy_above_hull_meV_per_atom": 0, "magnetic_order": "none"}, "notes_on_the_results": {"notes": ["The holes are so heavy that they may hop rather than move in bands, which the calculation assumes.", "The bands are r²SCAN's, corrected by a fit to HSE06's own levels at 54 k-points. Near the edges the fit misses a point that is left out of it by about 7 meV, on average.", "The bands have a gap of 4.69 eV, against a gap of 3.62 eV in r²SCAN with spin–orbit coupling.", "Within 0.3 eV of their top, the valence bands have maxima at a point near k = (0.52, −0.35, 0.37) (6 valleys), at a point near k = (0.27, −0.13, 0.01) (6 valleys, 0.08 eV lower), at a point near k = (0.2, 0.24, 1.32) (one valley, 0.08 eV lower), at a point near k = (0.23, 0.25, 0.15) (6 valleys, 0.15 eV lower) and further off at other points. Here k is in the reciprocal axes of the conventional cell. Valleys with a barrier of under 15 meV between them count as one.", "The highest power factor is sought among the dopings of 10¹⁷ to 10²¹ per cm³ that give the coefficient the carriers' own sign, and leave the Fermi level within 0.5 eV of the gap. At 300, 600 and 900 K it is still rising at one of those limits.", "The remaining notes are on the crystal's structure and ground state.", "Learned potentials relaxed some other structures of this formula and put them higher, and DFT didn't calculate them, so one may still be lower."]}, "run_times": {"this_property": ["r²SCAN+SOC single point with band energies, 4 runs (10 atoms, 81 k-points): from 6 s (bands at 8 k-points) to 11 s (bands at 73 k-points) on 16 vCPUs (AMD EPYC), summing to 32 s.", "Gaussian-process model of a hybrid's correction to the bands, 3 runs: 1 to 2 s each on 4 vCPUs (Intel Xeon), summing to 5 s.", "HSE06+SOC single point with band energies, 2 runs (10 atoms, 32 k-points, light settings): 57 s (bands at 20 k-points) and 92 s (bands at 26 k-points) on 16 vCPUs (AMD EPYC).", "BoltzTraP2, band interpolation and Boltzmann transport (10 atoms, 12 bands, 117 irreducible k-points): 10 s on 4 vCPUs (Intel Xeon).", "BoltzTraP2, band interpolation and search for valleys (10 atoms, 12 bands, 117 irreducible k-points): 3 s on 4 vCPUs (Intel Xeon).", "Together these used 49 vCPU-minutes."]}}